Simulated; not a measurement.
{"formula": "YCoBC", "space_group": "P4/nmm", "property": "magnetic ground state among collinear orders", "method": {"name": "r²SCAN", "program": "dft", "known_error": "On metals of V to Ni other than oxides and halides in our tests, it told rightly whether a magnet has a net moment or is an antiferromagnet in 82 of 96, made strong magnets' net moments 14% too large on average, and gave moments to 13 of 22 that have no magnetic order. Its competing phases and elements may have used any of our builds. Put on one zero, their energies agreed within 0.13 meV per atom in nine of ten, but about one magnetic run in fifty ended in another state."}, "notes": ["The moments are spins alone, and a site's is that within a sphere whose radius is about 0.4 of its atom's shortest bond.", "r²SCAN puts the magnetic metals Cr, Fe and Co too low in energy beside many of their compounds, so one that has been made can seem unstable, most of all where that element is among its competing phases.", "Plain r²SCAN's moments in the antiferromagnetic metals that we tested were about right where the measured ones are large, but 1 to 2 μB too high where those are about 2 μB or less. Plain r²SCAN also gives moments, small or large, to many metals that have no magnetic order."], "caution": "Some of these results are doubtful; see the notes after them.", "structure": {"origin_choice": 2, "cell": {"a": 3.532, "c": 7.772}, "sites": [["Y", "2c", 0.25, 0.25, 0.337], ["Co", "2a", 0.75, 0.25, 0], ["B", "2c", 0.25, 0.25, 0.8443], ["C", "2c", 0.25, 0.25, 0.6525]], "relaxed_in": "r²SCAN", "starting_structure": "a calculated one from the Alexandria database"}, "values": {"magnetic_order": "antiferromagnetic", "kind_of_order_is_decided_in_this_method": true, "net_moment_μB_per_formula_unit": 0.0, "site_moments_μB": {"Co": [1.27, -1.27], "B": [0.04, -0.04]}, "list_of_orders": [{"order": "the ground state's order (spins opposed in none of the Co–Co pairs at 2.50 Å, none at 3.54 Å and all at 7.71 Å)", "energy_meV_per_magnetic_atom": -10.6}, {"order": "parallel spins", "energy_meV_per_magnetic_atom": 0}, {"order": "spins opposed in 1/4 of the Co–Co pairs at 2.50 Å, half at 3.54 Å and all at 7.71 Å", "energy_meV_per_magnetic_atom": 18.5}, {"order": "spins opposed in half of the Co–Co pairs at 2.50 Å, all at 3.54 Å and none at 7.71 Å (1.0 μB on Co)", "energy_meV_per_magnetic_atom": 27}]}, "ground_state": {"method": "r²SCAN", "program": "dft", "energy_above_hull_meV_per_atom": 61}, "notes_on_the_results": {"notes": ["By their coarse meshes of k-points, the list's energies can be several meV off.", "Spins are parallel out to 7.49 Å, and opposed in all of the Co–Co pairs at 7.77 Å and in none at 7.90 Å. The spins form alternating (001) layers, 7.8 Å apart.", "This is the lowest state found from 11 collinear starts. The list's distances and energies, per Co, are from rougher runs with fewer k-points, on the structure relaxed from parallel spins. With the two compared states relaxed and with the full k-points, this state lies 14.4 meV per Co below parallel spins. The list leaves out further states, from +28 up."]}}